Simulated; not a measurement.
{"formula": "Nb14FePt", "space_group": "P4/mmm", "property": "relaxed structure and formation energy", "method": {"name": "r²SCAN", "program": "dft", "known_error": "On magnetic metals in our tests, it missed measured formation enthalpies by 0.08 eV per atom and volumes by 2% on average. Its competing phases and elements may have used any of our builds. Put on one zero, their energies agreed within 0.13 meV per atom in nine of ten, but about one magnetic run in fifty ended in another state."}, "notes": ["A learned potential took the relaxation's first steps, and DFT finished it. No distortion of lower symmetry was looked for, except any that an order of spins or orbitals brings, so the crystal may be unstable against one.", "The values with spin–orbit coupling rest on a further run, with no atom moved and the spins started along c. All the others leave it out.", "The hull is built from a list of measured and predicted phases of these elements, in the same method. Most of those were relaxed by a learned potential and then loosely by DFT, which in a few left the potential's cell as it was.", "In our tests the cohesive energies of 22 transition metals missed by 0.4 eV per atom on average, and a compound carries its elements' errors in proportion.", "The states at the Fermi level are averaged over about 0.1 eV.", "A label such as Nb1 counts that element's sites, in the structure's order.", "The formation energy is relative to bcc Nb, ferromagnetic bcc Fe and fcc Pt.", "Our list of phases has no other structure of this formula, so none was compared.", "r²SCAN puts the magnetic metals Cr, Fe and Co too low in energy beside many of their compounds, so one that has been made can seem unstable, most of all where that element is among its competing phases. In our tests, the formation energies of CoSb, Co₂P, Zr₂Co, HfCo₂, FeGe, FeSi and Cr₃Si lay about 0.1 to 0.2 eV per atom above measured ones, but those of Pt's alloys with Cr or Fe (CrPt₃, FePt, FePt₃ and Fe₃Pt) lay about as far below.", "r²SCAN can give a metal moments that are too large, or that the real one lacks, and can choose the wrong order."], "structure": {"cell": {"a": 6.514, "c": 6.541}, "sites": [["Nb", "1a", 0, 0, 0], ["Nb", "1c", 0.5, 0.5, 0], ["Nb", "2e", 0, 0.5, 0.5], ["Nb", "2f", 0, 0.5, 0], ["Nb", "8r", 0.2471, 0.2471, 0.2525], ["Fe", "1b", 0, 0, 0.5], ["Pt", "1d", 0.5, 0.5, 0.5]], "relaxed_in": "r²SCAN", "before_relaxation": {"source": "a calculated one from the Alexandria database", "space_group": "P4/mmm", "cell": {"a": 6.542, "c": 6.574}, "sites": [["Nb", "1a", 0, 0, 0], ["Nb", "1c", 0.5, 0.5, 0], ["Nb", "2e", 0, 0.5, 0.5], ["Nb", "2f", 0, 0.5, 0], ["Nb", "8r", 0.2461, 0.2461, 0.2534], ["Fe", "1b", 0, 0, 0.5], ["Pt", "1d", 0.5, 0.5, 0.5]]}}, "values": {"formation_energy_eV_per_atom": -0.101, "energy_above_hull_meV_per_atom": 29, "cohesive_energy_eV_per_atom": 6.38, "band_gap_eV": 0.0, "states_at_fermi_level_per_eV_per_atom": 0.74, "unenhanced_sommerfeld_coefficient_mJ_per_K2_per_mol_of_atoms": 1.75, "density_g_per_cm3": 9.28, "volume_Å3_per_atom": 17.35, "magnetic_order": "ferromagnetic", "kind_of_order_is_decided_in_this_method": true, "net_moment_μB_per_formula_unit": 0.92, "formation_energy_with_spin_orbit_eV_per_atom": -0.102, "band_gap_with_spin_orbit_eV": 0.0, "states_at_fermi_level_with_spin_orbit_per_eV_per_atom": 0.75, "dimensions_of_bonding": 3, "is_polar": false, "nearest_neighbours_Å": {"Nb–Fe": 2.79, "Nb–Nb": 2.81, "Nb–Pt": 2.84}, "neighbours": {"Nb1": "12 Nb (8 at 2.81 and 4 at 3.26 Å) and 2 Fe at 3.27 Å", "Nb2": "12 Nb (8 at 2.86 and 4 at 3.26 Å) and 2 Pt at 3.27 Å", "Nb3": "10 Nb (8 at 2.82 and 2 at 3.27 Å), 2 Fe at 3.26 Å and 2 Pt at 3.26 Å", "Nb4": "14 Nb (8 at 2.83, 4 at 3.26 and 2 at 3.27 Å)", "Nb5": "1 Fe at 2.79 Å, 12 Nb (6 at 2.81 to 2.86 and 6 at 3.22 to 3.30 Å) and 1 Pt at 2.84 Å", "Fe": "14 Nb (8 at 2.79, 4 at 3.26 and 2 at 3.27 Å)", "Pt": "14 Nb (8 at 2.84, 4 at 3.26 and 2 at 3.27 Å)"}, "lowest_mixture_of_other_formulas": [{"formula": "Nb7Pt", "space_group": "F4_132", "share_of_atoms": 0.5, "formation_energy_eV_per_atom": -0.252, "structure_is_from": "our own calculations"}, {"formula": "Nb", "share_of_atoms": 0.384}, {"formula": "Nb6Fe7", "space_group": "R-3m", "share_of_atoms": 0.116, "formation_energy_eV_per_atom": -0.033, "structure_is_from": "the Materials Project"}], "energy_above_that_mixture_meV_per_atom": 29}, "notes_on_the_results": {"notes": ["The relaxed crystal is itself among the listed phases, one from Alexandria."]}, "run_times": {"relaxation_and_ground_state": ["The learned potential PET-OMat, first guess at the structure, which DFT may not use (16 atoms): 8 s on 4 vCPUs (AMD EPYC).", "r²SCAN single point, 6 runs (16 atoms): from 8 s (128 k-points, light settings) to 32 s (128 k-points, spin-polarised, light settings) on 4 vCPUs (AMD EPYC), summing to 97 s.", "r²SCAN single point, 14 runs (spin-polarised): from 11 s (16 atoms, 150 k-points, light settings) to 4.5 min (64 atoms, 192 k-points) on 16 vCPUs, summing to 13 min.", "r²SCAN relaxation, 5 runs (spin-polarised, 4 steps): from 20 s (16 atoms, 128 k-points) to 8.4 min (64 atoms, 192 k-points) on 16 vCPUs (AMD EPYC), summing to 15 min.", "r²SCAN single point with band energies (16 atoms, 768 k-points, bands at 98 k-points, spin-polarised): 46 s on 16 vCPUs (AMD EPYC).", "r²SCAN single point with density of states (16 atoms, 5×5×5 k-mesh, 10×10×10 k-mesh for the density of states, spin-polarised): 29 s on 16 vCPUs (AMD EPYC).", "r²SCAN+SOC single point with density of states (16 atoms, 5×5×5 k-mesh, 10×10×10 k-mesh for the density of states): 52 s on 16 vCPUs (AMD EPYC).", "Together these used 8.3 vCPU-hours."]}}